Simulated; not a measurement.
{"material": "amorphous Si₀.₉Ca₀.₁O₁.₉ on 4H-SiC", "family": "amorphous insulators on GaN and silicon carbide", "design": {"channel": "4H-SiC", "host": "Si", "guest": "Ca", "share": 0.1, "nitrogen": 0}, "what": "one cell of amorphous Si₀.₉Ca₀.₁O₁.₉", "formula": "Ca4O76Si36", "method": "Quenched from the melt with the learned potential PET-MAD, which also gave the vibrations, and relaxed with its cell in r²SCAN (our DFT code). The gap with vibrations is from one snapshot, so its difference from the gap at rest is noisy. A gap is at Γ. It passes over one filled level for every 20 anions, and up to as many empty ones that are spread over fewer than ten atoms. The optical permittivity is from r²SCAN in VASP.", "check_against_measurements": {"summary": "Barriers for holes were compared with 18 photoemission values from three groups, mostly of simple oxides on GaN. A change of insulator within one group's values was 0.63 eV off, against 1.03 eV for predicting no change, but among the metal oxides alone it was hardly better than predicting no change. Barriers for electrons failed the same check (1.6 eV off, no better than no change), and oxynitrides, the interface's own dipole and the other properties are unchecked.", "properties": {"barrier for holes": {"bar": "missed, with an error in a change of 0.63 eV, where 0.5 was allowed and predicting no change gives 1.03", "least_change_taken_as_resolved": "0.65 eV"}}, "failed": {"barrier for electrons": "an error in a change of 1.63 eV, against a bar of 0.50 and 1.60 for predicting no change"}}, "known_limit": "Against 12 measured cases on GaN and SiC, ten of this method's conduction edges were within about 0.8 eV, as often high as low. MgO's was about 3 eV too low, and that of an oxide of Al and Ti 1.5 eV too high. So a change in the barrier for electrons between insulators was no better than predicting none.", "caveats": ["By our own rule, a cell is partly crystallised if its cations' strongest Bragg peak is over half a perfect crystal's. Glassy ones have 0.15 to 0.4 of it, and some lie between.", "The hybrid's gaps of these glasses can miss those of real films by about 2 eV either way. Silica's is 9.9 eV against a measured 8.9 (Afanas'ev and Stesmans, 2000), and MgO's barriers on GaN are 2.3 eV for holes and 0.1 for electrons, against a measured 1.2 and 2.8 (Supardan and colleagues, 2019)."], "quench_ps": 13.8, "partly_crystallised": false, "density_g_cm3": 2.435, "optical_permittivity_zz": 2.29, "gap_ev": {"r2scan": 4.791, "hse06": 5.881, "dielectric_dependent_pbe0": 8.5, "dielectric_dependent_pbe0_with_vibrations": 8.402}, "cations": {"Ca": {"anions_around": 5.25, "median_bond_angstrom": 2.446}, "Si": {"anions_around": 4.028, "median_bond_angstrom": 1.621}}, "largest_force_left_ev_angstrom": 0.041, "structure_from_learned_potential": {"lattice_angstrom": [[11.806, 0.0, 0.0], [0.0, 11.806, 0.0], [0.0, 0.0, 11.806]], "sites_fractional": [["O", 0.5061, 0.7098, 0.4385], ["O", 0.1261, 0.1221, 0.6575], ["O", 0.1196, 0.5504, 0.5517], ["O", 0.6909, 0.4027, 0.6345], ["Si", 0.5806, 0.582, 0.8621], ["Si", 0.007, 0.9208, 0.3189], ["Si", 0.8754, 0.2711, 0.449], ["Si", 0.949, 0.5141, 0.8389], ["O", 0.3236, 0.0694, 0.3752], ["O", 0.8752, 0.4482, 0.7434], ["O", 0.2433, 0.0195, 0.1758], ["Si", 0.4921, 0.7914, 0.7424], ["O", 0.5042, 0.5777, 0.2012], ["O", 0.7522, 0.2699, 0.7985], ["Si", 0.1473, 0.485, 0.6678], ["Si", 0.771, 0.966, 0.7248], ["Si", 0.3968, 0.5737, 0.705], ["O", 0.0901, 0.5921, 0.2195], ["O", 0.1285, 0.9734, 0.368], ["Si", 0.4592, 0.2941, 0.0795], ["O", 0.974, 0.2418, 0.5372], ["Si", 0.0435, 0.2707, 0.2517], ["O", 0.5861, 0.7073, 0.8003], ["Si", 0.6937, 0.4228, 0.5019], ["O", 0.4629, 0.0132, 0.2128], ["O", 0.5955, 0.2505, 0.073], ["Si", 0.457, 0.0359, 0.3486], ["O", 0.0126, 0.2765, 0.1193], ["O", 0.1766, 0.4312, 0.0761], ["O", 0.6904, 0.8383, 0.4539], ["O", 0.8556, 0.0624, 0.7828], ["O", 0.6768, 0.4888, 0.8339], ["O", 0.795, 0.7818, 0.9849], ["Si", 0.0552, 0.2386, 0.649], ["O", 0.4498, 0.3005, 0.7287], ["O", 0.1888, 0.7113, 0.3852], ["O", 0.2707, 0.381, 0.8755], ["O", 0.6462, 0.006, 0.7517], ["O", 0.1395, 0.1817, 0.2886], ["Si", 0.2073, 0.0657, 0.2994], ["Si", 0.813, 0.0136, 0.2223], ["Si", 0.7924, 0.9327, 0.4573], ["O", 0.792, 0.892, 0.1714], ["Si", 0.3, 0.7148, 0.0396], ["O", 0.8889, 0.6341, 0.8552], ["O", 0.4728, 0.3508, 0.2174], ["O", 0.4432, 0.889, 0.8251], ["O", 0.5881, 0.5909, 0.9963], ["Si", 0.4315, 0.4744, 0.2557], ["O", 0.3744, 0.0016, 0.9982], ["Si", 0.2819, 0.4563, 0.9891], ["Si", 0.711, 0.2412, 0.1437], ["Si", 0.5415, 0.6631, 0.1024], ["O", 0.689, 0.2643, 0.2754], ["O", 0.2371, 0.7392, 0.1589], ["O", 0.4756, 0.9205, 0.4225], ["O", 0.6336, 0.7531, 0.1403], ["O", 0.2763, 0.5173, 0.6949], ["Si", 0.5584, 0.8274, 0.4853], ["Ca", 0.5712, 0.1692, 0.7961], ["O", 0.9197, 0.8925, 0.4203], ["Si", 0.9186, 0.318, 0.0278], ["O", 0.2293, 0.9686, 0.8134], ["Si", 0.8693, 0.1904, 0.8201], ["O", 0.2735, 0.595, 0.9773], ["O", 0.6559, 0.5485, 0.4636], ["O", 0.0036, 0.818, 0.8847], ["O", 0.799, 0.9751, 0.5861], ["Si", 0.8777, 0.7743, 0.8755], ["O", 0.0954, 0.3936, 0.2849], ["O", 0.3707, 0.1928, 0.1239], ["O", 0.8008, 0.3363, 0.0977], ["Si", 0.7709, 0.7658, 0.1194], ["Si", 0.5194, 0.5774, 0.47], ["O", 0.9739, 0.248, 0.7566], ["O", 0.9516, 0.0202, 0.2413], ["Ca", 0.1417, 0.7759, 0.7816], ["O", 0.4009, 0.4217, 0.0454], ["O", 0.3782, 0.7121, 0.7171], ["O", 0.5997, 0.3349, 0.456], ["O", 0.1339, 0.3505, 0.6484], ["Si", 0.0976, 0.6772, 0.4968], ["Si", 0.2441, 0.074, 0.7158], ["Si", 0.1414, 0.716, 0.2543], ["Ca", 0.8948, 0.568, 0.3182], ["Si", 0.3304, 0.9221, 0.8965], ["Si", 0.3636, 0.2849, 0.8298], ["O", 0.4322, 0.7346, 0.0601], ["O", 0.7621, 0.1962, 0.4702], ["O", 0.7578, 0.0172, 0.3506], ["O", 0.8116, 0.8413, 0.7708], ["Si", 0.6453, 0.2216, 0.3959], ["O", 0.5468, 0.1277, 0.3934], ["O", 0.4595, 0.5325, 0.8195], ["Si", 0.1684, 0.4778, 0.2047], ["O", 0.9284, 0.2554, 0.324], ["O", 0.8981, 0.2061, 0.9518], ["O", 0.4792, 0.5554, 0.5984], ["O", 0.1378, 0.7715, 0.588], ["O", 0.8241, 0.4032, 0.4522], ["Ca", 0.2671, 0.8873, 0.5014], ["O", 0.317, 0.0158, 0.6206], ["O", 0.5352, 0.8351, 0.62], ["O", 0.4452, 0.2491, 0.9376], ["O", 0.2862, 0.1732, 0.7997], ["Si", 0.3657, 0.0577, 0.1221], ["O", 0.9767, 0.6698, 0.4414], ["O", 0.265, 0.8091, 0.9446], ["Si", 0.7476, 0.404, 0.7558], ["O", 0.9507, 0.4303, 0.952], ["O", 0.8351, 0.667, 0.1815], ["O", 0.0451, 0.8126, 0.2451], ["O", 0.7668, 0.1143, 0.1424], ["O", 0.4479, 0.4956, 0.3908], ["O", 0.0738, 0.5321, 0.778], ["O", 0.2952, 0.501, 0.2455]]}, "structure_after_r2scan": {"lattice_angstrom": [[11.785, 0.23, 0.1], [0.23, 11.763, 0.152], [0.1, 0.152, 11.753]], "sites_fractional": [["O", 0.5006, 0.7131, 0.4476], ["O", 0.1367, 0.1252, 0.6459], ["O", 0.1313, 0.556, 0.5475], ["O", 0.6944, 0.3981, 0.6282], ["Si", 0.5815, 0.5746, 0.868], ["Si", 0.0052, 0.9285, 0.3182], ["Si", 0.876, 0.2666, 0.4438], ["Si", 0.9465, 0.5114, 0.8302], ["O", 0.3218, 0.0683, 0.3773], ["O", 0.8757, 0.4528, 0.7311], ["O", 0.2465, 0.0159, 0.1796], ["Si", 0.4937, 0.7882, 0.7464], ["O", 0.489, 0.5765, 0.2027], ["O", 0.7633, 0.269, 0.7961], ["Si", 0.1532, 0.4865, 0.6646], ["Si", 0.7713, 0.9713, 0.726], ["Si", 0.3993, 0.5724, 0.7107], ["O", 0.0902, 0.6018, 0.2277], ["O", 0.122, 0.9834, 0.3684], ["Si", 0.4507, 0.294, 0.0855], ["O", 0.9776, 0.2458, 0.5316], ["Si", 0.0392, 0.2722, 0.245], ["O", 0.5872, 0.7016, 0.8074], ["Si", 0.6927, 0.42, 0.495], ["O", 0.4671, 0.0094, 0.2168], ["O", 0.5893, 0.254, 0.0677], ["Si", 0.4587, 0.0382, 0.3518], ["O", 0.0136, 0.2738, 0.1118], ["O", 0.1688, 0.4412, 0.0786], ["O", 0.6942, 0.8296, 0.4531], ["O", 0.8689, 0.0606, 0.7667], ["O", 0.6764, 0.4801, 0.8308], ["O", 0.7908, 0.7768, 0.9872], ["Si", 0.0624, 0.2431, 0.6402], ["O", 0.4611, 0.3129, 0.7435], ["O", 0.1944, 0.7194, 0.3869], ["O", 0.2647, 0.3844, 0.8781], ["O", 0.653, 0.0221, 0.7682], ["O", 0.1456, 0.191, 0.2822], ["Si", 0.2075, 0.0693, 0.2999], ["Si", 0.8034, 0.0066, 0.2179], ["Si", 0.7869, 0.9307, 0.4567], ["O", 0.7845, 0.8828, 0.1757], ["Si", 0.301, 0.7155, 0.0366], ["O", 0.8838, 0.6315, 0.8518], ["O", 0.4688, 0.3493, 0.2226], ["O", 0.4445, 0.8873, 0.8279], ["O", 0.5948, 0.5764, 0.0029], ["Si", 0.4231, 0.472, 0.2636], ["O", 0.379, 0.0032, 0.0013], ["Si", 0.2748, 0.4609, 0.9892], ["Si", 0.7057, 0.2366, 0.1367], ["Si", 0.5403, 0.6548, 0.1024], ["O", 0.6893, 0.2588, 0.2696], ["O", 0.2456, 0.7356, 0.1613], ["O", 0.4808, 0.9239, 0.4295], ["O", 0.6299, 0.7416, 0.1436], ["O", 0.2796, 0.5186, 0.6982], ["Si", 0.5622, 0.8251, 0.4902], ["Ca", 0.5819, 0.1831, 0.8273], ["O", 0.919, 0.9001, 0.4223], ["Si", 0.9182, 0.3081, 0.0181], ["O", 0.2329, 0.9819, 0.818], ["Si", 0.8808, 0.1849, 0.813], ["O", 0.2674, 0.6007, 0.9733], ["O", 0.6517, 0.5475, 0.4572], ["O", 0.0002, 0.81, 0.8876], ["O", 0.783, 0.9739, 0.5845], ["Si", 0.8746, 0.7705, 0.8765], ["O", 0.0729, 0.3998, 0.2793], ["O", 0.3687, 0.1914, 0.1372], ["O", 0.7967, 0.325, 0.0843], ["Si", 0.7671, 0.758, 0.1226], ["Si", 0.5151, 0.5777, 0.473], ["O", 0.9834, 0.2486, 0.7518], ["O", 0.9409, 0.0199, 0.2337], ["Ca", 0.1438, 0.7928, 0.7832], ["O", 0.3922, 0.4226, 0.049], ["O", 0.3811, 0.7131, 0.718], ["O", 0.6003, 0.3349, 0.4509], ["O", 0.1399, 0.3534, 0.6387], ["Si", 0.1024, 0.6858, 0.4989], ["Si", 0.2534, 0.0788, 0.7108], ["Si", 0.1464, 0.7219, 0.2569], ["Ca", 0.9039, 0.5719, 0.3292], ["Si", 0.333, 0.9279, 0.9002], ["Si", 0.3626, 0.2886, 0.8322], ["O", 0.435, 0.7277, 0.0455], ["O", 0.7643, 0.1925, 0.4677], ["O", 0.7467, 0.0147, 0.3475], ["O", 0.8102, 0.8437, 0.7725], ["Si", 0.6459, 0.2187, 0.3932], ["O", 0.5433, 0.132, 0.3934], ["O", 0.458, 0.5334, 0.8296], ["Si", 0.1599, 0.4809, 0.2088], ["O", 0.9271, 0.2441, 0.3183], ["O", 0.9082, 0.1933, 0.946], ["O", 0.4844, 0.5509, 0.6047], ["O", 0.1403, 0.7772, 0.5904], ["O", 0.8233, 0.4003, 0.4424], ["Ca", 0.2724, 0.8876, 0.5019], ["O", 0.3261, 0.0085, 0.6217], ["O", 0.5459, 0.8336, 0.6265], ["O", 0.4297, 0.2435, 0.9473], ["O", 0.2917, 0.1832, 0.785], ["Si", 0.3686, 0.0561, 0.1265], ["O", 0.9814, 0.6808, 0.4458], ["O", 0.2628, 0.8184, 0.9484], ["Si", 0.7522, 0.4024, 0.7482], ["O", 0.9465, 0.4214, 0.9408], ["O", 0.8361, 0.6588, 0.1854], ["O", 0.0508, 0.8224, 0.2444], ["O", 0.7532, 0.1047, 0.1321], ["O", 0.4404, 0.5003, 0.3972], ["O", 0.0726, 0.5285, 0.7725], ["O", 0.2844, 0.4883, 0.2576]]}, "run_times": ["r²SCAN and HSE06 on the channel's crystal in our DFT code (8 atoms): 8 s on 16 vCPUs (Intel Xeon).", "melt, quench and vibrations of the glass with PET-MAD, 6 runs (116 atoms): 1,632 to 4,626 s each on 4 vCPUs (AMD EPYC, Intel Xeon).", "r²SCAN relaxation of the glass in our DFT code, 6 runs (116 atoms): 121 to 606 s each on 16 vCPUs (AMD EPYC, Intel Xeon).", "levels of the glass in our DFT code, once with HSE06 and twice with dielectric-dependent PBE0, 6 runs (116 atoms): 192 to 542 s each on 16 vCPUs (AMD EPYC, Intel Xeon).", "melt and quench of the insulator on the channel with PET-MAD, 10 runs (290 atoms): 1,148 to 2,183 s each on 16 vCPUs (AMD EPYC, Intel Xeon).", "r²SCAN relaxation of the stack in our DFT code, 10 runs (386 atoms): 177 to 336 s each on 16 vCPUs (AMD EPYC, Intel Xeon)."]}